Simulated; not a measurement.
{"formula": "Ba3Bi2MgO9", "space_group": "P-3m1", "property": "vacancy", "of": {"defect": "Ba vacancy", "site": ["Ba", "1a", 0, 0, 0], "charge": 0}, "method": {"name": "r²SCAN supercell, relaxed in a fixed cell", "program": "dft", "known_error": "In 25 pure metals the vacancy's energy was 0.3 eV from the measured one on average and up to 1.1 eV off; no alloy or metallic compound was checked, and of magnetic compounds only two oxides, whose O vacancies were 0.3 and 0.9 eV too high."}, "notes": ["It is in a supercell of 60 atoms that repeats every 9.4 Å.", "Its cell was run without spin, so no moment was looked for.", "In the compound the chemical potential of Ba is at most its element's, and wherever it is lower, the vacancy costs less by as much.", "An element's sites are numbered in the order in which the structure lists them.", "The values leave out spin–orbit coupling."], "caution": "The crystal's structure or ground state is in some doubt; see the notes after the results.", "structure": {"cell": {"a": 5.932, "c": 7.28}, "sites": [["Ba", "1a", 0, 0, 0], ["Ba", "2d", "1/3", "2/3", 0.3409], ["Bi", "2d", "1/3", "2/3", 0.8212], ["Mg", "1b", 0, 0, 0.5], ["O", "3e", 0.5, 0, 0], ["O", "6i", 0.1659, 0.8341, 0.6682]], "relaxed_in": "r²SCAN", "starting_structure": "a calculated one from the Alexandria database"}, "values": {"formation_energy_with_its_atom_put_in_its_element_eV": 9.87, "the_same_with_no_atom_moved_eV": 10.98, "element_as": "bcc Ba (space group Im-3m)", "change_of_net_moment_muB": null}, "ground_state": {"method": "r²SCAN", "program": "dft", "energy_above_hull_meV_per_atom": 0, "magnetic_order": "none"}, "notes_on_the_results": {"notes": ["Of the sites that DFT relaxed, the cheapest is Ba1.", "Relaxing moves the nearest atoms: 12 O by 0.15 Å outwards on average.", "A learned potential (PET-OMat) gave DFT its first guesses. It also pushed the atoms around this vacancy to look for other minima, and the lowest that it reached in that way led DFT to a higher form. Also relaxed: Ba2 from its first guess, 0.01 eV higher (its largest move is O's 0.17 Å); Ba2 from a pushed guess, 0.04 eV higher (its largest move is O's 1.42 Å and its shortest new contact is O–O at 1.45 Å); Ba1 from a pushed guess, 0.10 eV higher (its largest move is O's 1.43 Å and its shortest new contact is O–O at 1.44 Å).", "The remaining notes are on the crystal's structure and ground state.", "The ground state's bands, in r²SCAN, touch or overlap only slightly, and that functional can close a real gap."]}, "run_times": {"this_property": ["The learned potential PET-OMat, relaxations of a supercell with a vacancy (59 atoms, 2 defect positions): 60 s on 16 vCPUs (AMD EPYC).", "r²SCAN relaxation in a fixed cell, 5 runs (24 k-points): from 23 s (59 atoms, 5 steps) to 67 s (59 atoms, 8 steps) on 16 vCPUs (AMD EPYC), summing to 3.5 min.", "r²SCAN single point, 7 runs: from 17 s (59 atoms, 24 k-points) to 3.7 min (59 atoms, 150 k-points) on 16 vCPUs (AMD EPYC), summing to 11 min.", "r²SCAN single point (15 atoms, 96 k-points): 25 s on 4 vCPUs (AMD EPYC).", "Together these used 4.0 vCPU-hours.", "Its runs, timed or not, include those on the perfect crystal, but not any shared ones behind its element's energy."]}}